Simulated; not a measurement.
{"material": "amorphous Zr₅₆Hf₄₄ oxide", "family": "amorphous high-κ oxides", "design": {"base": "Zr", "second": "Hf", "second_percent": 44, "third": null, "third_percent": 0, "fourth": null, "fourth_percent": 0, "nitrogen": 0}, "nominal_atomic_percent": {"Hf": 14.67, "O": 66.67, "Zr": 18.67}, "method": "One cell of this glass, which learned potentials quenched from the melt and DFT then relaxed. One cell's values scatter about the glass's. Springs kept the hot anions from pairing. So fast a quench leaves more disorder than a real glass has, and the composition may really crystallise or unmix. VASP then calculated the cells in r²SCAN+rVV10 at one k-point, without spin. A cell counts as relaxed if no force is over 0.15 eV/Å. A learned potential proposes how the ions follow a strain or a field, and directions in which it slides are pinned. That can leave one cell's modulus a fifth too high. The moduli are Voigt's averages, an upper bound. Neighbours are counted within 1.32 times the cation's usual distance to its three nearest anions, and their means are over the cations. The mean bond length averages each kind of bond's median. The formation energy is from the elements' crystals and molecules, whose runs had their own cutoff and k-meshes, with no correction. The electrons' responses are plain r²SCAN's. The spectrum is of independent electrons on a finer mesh, with the empty bands raised by HSE06's shift. Tauc's line is fitted where α is 30,000 to 200,000 per cm, and no gap is given where it ends well below the cells' lowest transitions. The index is at 633 nm, from ε∞ in a finite field, with that spectrum's dispersion.", "check_against_measurements": {"summary": "Against measurements on dense films and bulk glasses of oxides and oxynitrides, this method's mean error, and its root-mean-square error in a change, were: density 1% low and 5% (45 cases); Young's modulus 18% low and 21% (29 cases); index 1% high and 3% (34 cases); dielectric constant κ 3% low and 37% (76 cases); Tauc gap 13% low and 23% (31 cases, and 1 with no value). Over amorphous materials of all sorts, they were 1% high and 2% for 50 bond lengths, and 1% high and 13% for 53 coordination numbers. No formation energy or thermal conductivity was compared.", "properties": {"density": {"bar": "met", "least_change_taken_as_resolved": "12%"}, "Young's modulus": {"bar": "missed, with an error in a change of 21% (23% among films), against a bar of 11% and 64% for predicting no change", "least_change_taken_as_resolved": "26%"}, "refractive index": {"bar": "missed, with an error in a change of 4.1% among films, against a bar of 3.5% and 19% for predicting no change", "least_change_taken_as_resolved": "7%"}, "dielectric constant κ": {"bar": "missed, with an error in a change of 37% (45% among films), against a bar of 15% and 90% for predicting no change", "least_change_taken_as_resolved": "57%"}, "Tauc gap": {"bar": "missed, with an error in a change of 23%, against a bar of 9% and 39% for predicting no change", "least_change_taken_as_resolved": "26%"}, "mean bond length": {"bar": "missed, with an error in a change of 2.7% among films, against a bar of 2% and 22% for predicting no change", "least_change_taken_as_resolved": "4%"}, "mean coordination number": {"bar": "missed, with an error in a change of 13% (15% among films), against a bar of 10% and 69% for predicting no change", "least_change_taken_as_resolved": "17%"}}}, "known_limit": "In the comparison with measurements, five of nine films with much La or Zr had a calculated κ of 1.6 to 1.8 times the measured one, though two of LaLuO₃ had a third too little. So a rise in κ that comes from adding either may not be real.", "atoms_in_the_cell": {"Hf": 15, "O": 68, "Zr": 19}, "density_g_per_cm3": 7.313, "youngs_modulus_gpa": 138.268, "mean_coordination": 6.529, "mean_bond_length_angstrom": 2.134, "formation_energy_ev_per_atom": -3.674, "bulk_modulus_gpa": 139.676, "shear_modulus_gpa": 51.785, "failures": [], "structure_from_the_learned_potential": {"cubic_cell_side_angstrom": 10.804, "positions_angstrom": {"Hf": [[8.405, 0.036, 0.576], [3.814, 0.242, 5.756], [10.002, 10.59, 7.915], [6.126, 8.673, 1.472], [7.399, 2.104, 5.793], [10.352, 2.798, 7.173], [4.473, 3.418, 5.193], [7.851, 7.972, 9.066], [1.698, 5.634, 3.145], [2.678, 2.058, 8.487], [9.655, 2.955, 10.437], [1.557, 8.858, 6.721], [9.598, 10.764, 4.537], [6.523, 6.095, 3.415], [6.363, 2.495, 9.162]], "O": [[0.729, 7.018, 6.759], [6.865, 1.535, 7.547], [9.764, 7.396, 9.08], [5.069, 10.024, 9.659], [7.604, 7.582, 2.34], [6.538, 5.391, 1.441], [4.143, 4.885, 6.517], [0.735, 4.465, 6.906], [10.318, 4.818, 0.207], [3.259, 7.599, 6.862], [7.521, 0.055, 5.075], [8.498, 5.453, 3.278], [2.926, 6.199, 4.636], [6.353, 10.695, 1.155], [2.563, 0.573, 9.937], [6.21, 7.954, 7.814], [9.885, 10.074, 10.145], [1.871, 0.921, 1.718], [2.592, 7.939, 2.868], [8.476, 3.639, 1.405], [4.942, 7.15, 2.645], [1.205, 9.367, 0.859], [5.114, 1.72, 2.068], [7.568, 6.236, 10.126], [1.986, 3.915, 1.745], [8.325, 9.477, 7.631], [5.4, 1.498, 4.915], [9.759, 1.56, 8.837], [6.013, 7.004, 5.223], [1.149, 6.098, 9.155], [5.245, 7.593, 10.802], [4.547, 6.285, 8.583], [1.056, 1.491, 7.427], [7.704, 1.765, 10.488], [8.143, 6.419, 7.215], [2.665, 9.365, 4.927], [2.783, 3.633, 4.208], [9.86, 7.465, 1.051], [5.503, 4.312, 3.511], [9.33, 1.151, 6.314], [3.883, 9.608, 1.387], [7.548, 2.306, 3.532], [8.43, 10.539, 2.606], [0.338, 4.159, 3.561], [6.411, 3.937, 5.949], [5.629, 9.444, 3.426], [7.618, 8.991, 10.758], [3.114, 10.146, 7.455], [9.479, 4.057, 8.544], [4.568, 1.791, 9.359], [0.741, 9.355, 8.517], [9.046, 3.489, 5.607], [0.173, 6.735, 3.708], [8.687, 8.631, 4.742], [10.796, 9.951, 6.039], [1.498, 6.489, 1.049], [3.655, 2.088, 6.67], [2.726, 8.109, 9.875], [5.625, 3.52, 0.073], [10.002, 1.372, 0.911], [0.1, 9.641, 3.333], [5.18, 9.545, 5.926], [2.667, 0.833, 4.104], [10.489, 1.674, 3.792], [3.655, 5.519, 0.333], [6.369, 4.421, 8.623], [0.932, 2.681, 10.176], [2.741, 4.045, 8.837]], "Zr": [[8.638, 5.793, 0.998], [4.264, 8.55, 8.577], [6.398, 0.437, 3.239], [9.29, 3.541, 3.598], [1.599, 2.427, 3.157], [7.089, 8.918, 5.994], [0.793, 0.414, 0.035], [6.028, 5.708, 7.104], [2.072, 9.944, 2.85], [0.543, 7.921, 10.302], [6.359, 3.329, 1.906], [10.062, 5.914, 7.71], [4.365, 0.429, 0.224], [9.685, 7.976, 3.081], [3.33, 7.507, 0.948], [1.72, 4.644, 10.657], [2.439, 5.665, 7.412], [5.488, 5.491, 10.298], [4.013, 7.823, 4.546]]}}, "structure_relaxed_by_dft": {"cubic_cell_side_angstrom": 10.768, "positions_angstrom": {"Hf": [[8.372, 0.048, 0.588], [3.798, 0.246, 5.744], [9.989, 10.585, 7.893], [6.098, 8.647, 1.456], [7.372, 2.091, 5.77], [10.301, 2.802, 7.144], [4.452, 3.401, 5.171], [7.834, 7.976, 9.041], [1.721, 5.615, 3.146], [2.655, 2.028, 8.461], [9.634, 2.954, 10.397], [1.559, 8.845, 6.712], [9.578, 10.73, 4.521], [6.489, 6.064, 3.395], [6.336, 2.477, 9.134]], "O": [[0.74, 7.003, 6.714], [6.802, 1.51, 7.513], [9.732, 7.367, 9.04], [5.069, 9.998, 9.674], [7.569, 7.546, 2.315], [6.517, 5.357, 1.43], [4.147, 4.87, 6.481], [0.741, 4.432, 6.854], [10.297, 4.817, 0.189], [3.267, 7.604, 6.856], [7.497, 0.042, 5.065], [8.47, 5.448, 3.274], [2.864, 6.204, 4.711], [6.34, 10.677, 1.176], [2.554, 0.546, 9.91], [6.202, 7.934, 7.801], [9.84, 10.064, 10.089], [1.919, 0.915, 1.699], [2.582, 7.882, 2.882], [8.461, 3.631, 1.404], [4.915, 7.109, 2.629], [1.206, 9.32, 0.869], [5.054, 1.703, 2.069], [7.537, 6.228, 10.077], [1.996, 3.883, 1.71], [8.319, 9.449, 7.598], [5.374, 1.479, 4.904], [9.653, 1.591, 8.8], [5.987, 6.968, 5.205], [1.165, 6.083, 9.098], [5.222, 7.566, 10.753], [4.545, 6.262, 8.546], [0.994, 1.426, 7.446], [7.663, 1.781, 10.492], [8.113, 6.411, 7.16], [2.649, 9.348, 4.915], [2.784, 3.688, 4.153], [9.828, 7.448, 1.04], [5.486, 4.278, 3.49], [9.29, 1.149, 6.288], [3.889, 9.569, 1.412], [7.518, 2.28, 3.518], [8.41, 10.482, 2.611], [0.337, 4.142, 3.504], [6.39, 3.918, 5.907], [5.611, 9.384, 3.443], [7.591, 8.974, 10.736], [3.099, 10.154, 7.452], [9.453, 4.072, 8.516], [4.535, 1.784, 9.324], [0.743, 9.309, 8.504], [9.011, 3.485, 5.585], [0.189, 6.708, 3.691], [8.66, 8.586, 4.729], [10.768, 9.919, 6.018], [1.491, 6.461, 1.049], [3.597, 2.101, 6.63], [2.723, 8.081, 9.849], [5.573, 3.494, 0.063], [9.974, 1.371, 0.918], [0.11, 9.6, 3.326], [5.15, 9.501, 5.922], [2.655, 0.849, 4.1], [10.456, 1.668, 3.784], [3.643, 5.496, 0.335], [6.362, 4.388, 8.587], [0.933, 2.653, 10.114], [2.742, 4.019, 8.785]], "Zr": [[8.607, 5.781, 0.977], [4.27, 8.53, 8.576], [6.37, 0.418, 3.243], [9.259, 3.536, 3.565], [1.608, 2.425, 3.13], [7.071, 8.885, 5.979], [0.793, 0.399, 0.043], [6.02, 5.685, 7.073], [2.076, 9.898, 2.844], [0.554, 7.868, 10.261], [6.33, 3.296, 1.883], [10.031, 5.911, 7.65], [4.323, 0.46, 0.261], [9.646, 7.941, 3.071], [3.318, 7.477, 0.955], [1.726, 4.628, 10.598], [2.441, 5.651, 7.341], [5.47, 5.466, 10.254], [4.005, 7.803, 4.567]]}}, "run_times": ["melt and quench on the learned potential PET-MAD-S 1.6, 6 runs (102 atoms): 4,083 to 8,525 s each on 4 vCPUs (AMD EPYC, Intel Xeon).", "r²SCAN+rVV10 relaxation in VASP, 6 runs (102 atoms): 311 to 1,304 s each on 16 vCPUs (AMD EPYC, Intel Xeon).", "r²SCAN response to a field in VASP, 4 runs (102 atoms): 1,304 to 2,703 s each on 16 vCPUs (AMD EPYC, Intel Xeon).", "r²SCAN+rVV10 force constants in VASP, 4 runs (102 atoms): 494 to 635 s each on 16 vCPUs (AMD EPYC, Intel Xeon).", "r²SCAN+rVV10 elastic constants in VASP, 5 runs (102 atoms): 901 to 1,214 s each on 16 vCPUs (AMD EPYC, Intel Xeon).", "HSE06 levels in VASP, 4 runs (102 atoms): 177 to 217 s each on 16 vCPUs (AMD EPYC, Intel Xeon).", "r²SCAN optical spectrum in VASP, 4 runs (102 atoms): 683 to 1,118 s each on 16 vCPUs (AMD EPYC, Intel Xeon).", "r²SCAN+rVV10 elastic constants in VASP, with no result: 856 s on 16 vCPUs (AMD EPYC)."]}